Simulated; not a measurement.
{"formula": "NbRuTe2", "space_group": "P2_1/c", "property": "Bader charges", "method": {"name": "r²SCAN+rVV10, with Bader's analysis of the density", "program": "our DFT code", "known_error": "In our tests on over 100 crystals, our DFT code's and VASP's mean charges of an element differed by 0.01 e in the median, and by about 0.3 e at most, in perchlorates, where our DFT code's match a calculation with all the electrons."}, "notes": ["Sites are numbered by element in the order of the structure's list, and are given only where an element's atoms differ by 0.05 e or more.", "A Bader charge is not an oxidation state: in a salt it's usually smaller, and in an alloy it also counts how the atoms share the space.", "Our own script averages the atoms' charges, and gives any maximum of the density on a bond between two like atoms of a non-metal or metalloid to those atoms.", "Electrons between the atoms, as in an electride, count as an atom's unless the density has a maximum there.", "The values leave out spin–orbit coupling."], "values": {"mean_charges_e": {"Ru": -0.48, "Nb": 1.19, "Te": -0.35}, "charges_of_unlike_sites_e": {"Te1": -0.39, "Te2": -0.32}, "mean_basin_volumes_Å3": {"Ru": 17.3, "Nb": 14.6, "Te": 31.9}}, "structure": {"cell": {"a": 8.324, "b": 6.33, "c": 8.11, "beta": 116.58}, "sites": [["Ru", "4e", 0.1089, 0.1551, 0.0566], ["Nb", "4e", 0.0267, 0.5331, 0.8249], ["Te", "4e", 0.2358, 0.7473, 0.6611], ["Te", "4e", 0.3227, 0.2488, 0.411]], "relaxed_in": "r²SCAN+rVV10", "starting_structure": "a calculated one from the Alexandria database"}, "ground_state": {"method": "r²SCAN+rVV10", "program": "our DFT code", "energy_above_hull_meV_per_atom": 94, "magnetic_order": "none"}, "run_times": {"this_property": ["Our DFT code, r²SCAN+rVV10 single point with Bader charges (16 atoms, 240 k-points): 20 s on 16 vCPUs (AMD EPYC)."]}}